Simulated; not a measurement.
{"series": "Permittivity and gap: rock-salt MgO, as a (hkl) film clamped to the lattice of VN", "what_changes": "the film's plane", "about": "These values are gathered from the members' own records, and the series may have further members that aren't given here. A pair of members is compared in the methods that have both. The methods disagree on it if two put it in opposite orders, each by more than any stated margin, and it's otherwise too close to tell if one is within that margin. Signs are counted likewise. A percentage is null where the mean size is within the margin. Agreement between methods doesn't show that they're right.", "quantities": [{"quantity": "1000 over the static permittivity normal to the film", "methods_and_checks": ["DFT in VASP at 0 K, in small ordered cells, from structures that the learned potential PET-MAD proposed. Each functional has its own relaxations. Of the checks against measurements that bear on such cells, r²SCAN+rVV10 passed 2 and missed 1, as the members' records say. Measured films of about Mg₁₃Be₃O₁₆ have a permittivity of 18 (Lee and others), nearly twice MgO's, which this method misses: r²SCAN+rVV10 gives about 9.6, against MgO's 9.5."], "members": [{"member": "(001)", "r²SCAN+rVV10": 83.6, "PBEsol": 64.7, "LDA": 76.7}, {"member": "(111)", "r²SCAN+rVV10": 116.1, "PBEsol": 113.8, "LDA": 119.3}], "agreement": {"margin": 0.9, "all methods": {"on_each_member's_sign": {"agree": 2, "disagree": 0}, "on_each_pair's_order": {"agree": 1, "disagree": 0}}, "PBEsol against r²SCAN+rVV10": {"on_each_member's_sign": {"agree": 2, "disagree": 0}, "on_each_pair's_order": {"agree": 1, "disagree": 0}, "mean_difference": -10.6, "mean_absolute_difference_as_percent_of_the_mean_size": 10.6, "mean_absolute_difference_in_changes_between_members_as_percent_of_their_mean_size": 51.1}, "LDA against r²SCAN+rVV10": {"on_each_member's_sign": {"agree": 2, "disagree": 0}, "on_each_pair's_order": {"agree": 1, "disagree": 0}, "mean_difference": -1.85, "mean_absolute_difference_as_percent_of_the_mean_size": 5.1, "mean_absolute_difference_in_changes_between_members_as_percent_of_their_mean_size": 31.1}}}, {"quantity": "1000 over the mean static permittivity", "methods_and_checks": ["DFT in VASP at 0 K, in small ordered cells, from structures that the learned potential PET-MAD proposed. Each functional has its own relaxations. Of the checks against measurements that bear on such cells, r²SCAN+rVV10 passed 2 and missed 1, as the members' records say. Measured films of about Mg₁₃Be₃O₁₆ have a permittivity of 18 (Lee and others), nearly twice MgO's, which this method misses: r²SCAN+rVV10 gives about 9.6, against MgO's 9.5."], "members": [{"member": "(001)", "r²SCAN+rVV10": 109.9, "PBEsol": 99.2, "LDA": 109.1}, {"member": "(111)", "r²SCAN+rVV10": 116.8, "PBEsol": 114.5, "LDA": 119.7}], "agreement": {"margin": 0.9, "all methods": {"on_each_member's_sign": {"agree": 2, "disagree": 0}, "on_each_pair's_order": {"agree": 1, "disagree": 0}}, "PBEsol against r²SCAN+rVV10": {"on_each_member's_sign": {"agree": 2, "disagree": 0}, "on_each_pair's_order": {"agree": 1, "disagree": 0}, "mean_difference": -6.5, "mean_absolute_difference_as_percent_of_the_mean_size": 5.7, "mean_absolute_difference_in_changes_between_members_as_percent_of_their_mean_size": 121.7}, "LDA against r²SCAN+rVV10": {"on_each_member's_sign": {"agree": 2, "disagree": 0}, "on_each_pair's_order": {"agree": 1, "disagree": 0}, "mean_difference": 1.05, "mean_absolute_difference_as_percent_of_the_mean_size": 1.6, "mean_absolute_difference_in_changes_between_members_as_percent_of_their_mean_size": 53.6}}}, {"quantity": "the permittivity between fields of ±1 MV/cm normal to the film", "methods_and_checks": ["DFT in VASP at 0 K, in small ordered cells, from structures that the learned potential PET-MAD proposed. Each functional has its own relaxations. For such cells it has no check against measurements."], "members": [{"member": "(001)", "r²SCAN+rVV10": 12.0, "PBEsol": 15.4, "LDA": 13.1}, {"member": "(111)", "r²SCAN+rVV10": 8.55, "PBEsol": 8.81, "LDA": 8.39}], "agreement": {"margin": 0.4, "all methods": {"on_each_member's_sign": {"agree": 2, "disagree": 0}, "on_each_pair's_order": {"agree": 1, "disagree": 0}}, "PBEsol against r²SCAN+rVV10": {"on_each_member's_sign": {"agree": 2, "disagree": 0}, "on_each_pair's_order": {"agree": 1, "disagree": 0}, "mean_difference": 1.83, "mean_absolute_difference_as_percent_of_the_mean_size": 17.8, "mean_absolute_difference_in_changes_between_members_as_percent_of_their_mean_size": 91.0}, "LDA against r²SCAN+rVV10": {"on_each_member's_sign": {"agree": 2, "disagree": 0}, "on_each_pair's_order": {"agree": 1, "disagree": 0}, "mean_difference": 0.47, "mean_absolute_difference_as_percent_of_the_mean_size": 6.1, "mean_absolute_difference_in_changes_between_members_as_percent_of_their_mean_size": 36.5}}}, {"quantity": "the gap, in eV", "methods_and_checks": ["DFT in VASP at 0 K, in small ordered cells, from structures that the learned potential PET-MAD proposed. Each functional has its own relaxations, but for the hybrids and any G₀W₀, which are on the r²SCAN+rVV10 structures. Of the checks against measurements that bear on such cells, HSE06 passed 1 and missed none, as the members' records say."], "members": [{"member": "(001)", "r²SCAN+rVV10": 6.02, "PBEsol": 5.0, "LDA": 5.39, "HSE06": 6.93, "dielectric-dependent hybrid": 8.42}, {"member": "(111)", "r²SCAN+rVV10": 6.04, "PBEsol": 5.03, "LDA": 5.39, "HSE06": 6.97, "dielectric-dependent hybrid": 8.47, "G₀W₀": 8.16}], "agreement": {"margin": 0.02, "all methods": {"on_each_member's_sign": {"agree": 2, "disagree": 0}, "on_each_pair's_order": {"agree": 0, "disagree": 0, "too_close_to_tell": 1}}, "PBEsol against r²SCAN+rVV10": {"on_each_member's_sign": {"agree": 2, "disagree": 0}, "on_each_pair's_order": {"agree": 0, "disagree": 0, "too_close_to_tell": 1}, "mean_difference": -1.01, "mean_absolute_difference_as_percent_of_the_mean_size": 16.8, "mean_absolute_difference_in_changes_between_members_as_percent_of_their_mean_size": 50.0}, "LDA against r²SCAN+rVV10": {"on_each_member's_sign": {"agree": 2, "disagree": 0}, "on_each_pair's_order": {"agree": 0, "disagree": 0, "too_close_to_tell": 1}, "mean_difference": -0.64, "mean_absolute_difference_as_percent_of_the_mean_size": 10.6, "mean_absolute_difference_in_changes_between_members_as_percent_of_their_mean_size": 100.0}, "HSE06 against r²SCAN+rVV10": {"on_each_member's_sign": {"agree": 2, "disagree": 0}, "on_each_pair's_order": {"agree": 0, "disagree": 0, "too_close_to_tell": 1}, "mean_difference": 0.92, "mean_absolute_difference_as_percent_of_the_mean_size": 15.3, "mean_absolute_difference_in_changes_between_members_as_percent_of_their_mean_size": 100.0}, "dielectric-dependent hybrid against r²SCAN+rVV10": {"on_each_member's_sign": {"agree": 2, "disagree": 0}, "on_each_pair's_order": {"agree": 0, "disagree": 0, "too_close_to_tell": 1}, "mean_difference": 2.42, "mean_absolute_difference_as_percent_of_the_mean_size": 40.0, "mean_absolute_difference_in_changes_between_members_as_percent_of_their_mean_size": 150.0}}}]}